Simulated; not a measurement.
{"formula": "Pd6Cu2Sb", "space_group": "C2/m", "property": "optical response and colour of a metal", "method": {"name": "r²SCAN", "program": "dft", "known_error": "In our tests on 21 metals, its reflectance near 633 nm missed the measured one by 4 percentage points in the median, but by 19 to 28 in copper, TiN and AuAl₂, and in an earlier test by 38 in VN."}, "notes": ["The spectrum is that of independent particles, without local fields or spin–orbit coupling. The free electrons' damping isn't calculated, but taken as 0.1 eV. The transitions between bands are smeared by 0.1 eV, and their lifetimes, which would smooth peaks and dips, are left out.", "A reflectance is a flat surface's at normal incidence, and the colour is that of its mirror reflection in daylight. They and ε are means over polarisations. The film is free-standing and has that mean ε, and the sunlight is AM1.5G. The sphere is far smaller than the wavelength, and a value for a range is a mean over photon energy.", "r²SCAN puts the filled d bands of Cu too high, so any transitions from them begin too low, in a true metal by some tenths of an eV.", "The lowest plasmon is taken as the first energy at which ε₁ rises through zero with an ε₂ under 2, or under 5 if that zero is sharp."], "structure": {"cell": {"a": 7.438, "b": 4.516, "c": 8.008, "beta": 94.51}, "sites": [["Pd", "4i", 0.0028, 0, 0.3243], ["Pd", "4i", 0.3307, 0, 0.8963], ["Pd", "4i", 0.3323, 0, 0.5513], ["Cu", "4i", 0.3392, 0, 0.239], ["Sb", "2a", 0, 0, 0]], "relaxed_in": "r²SCAN", "starting_structure": "a calculated one from the Alexandria database"}, "values": {"unscreened_plasma_energy_of_free_electrons_eV": 4.49, "least_unscreened_plasma_energy_over_polarisations_eV": 4.38, "polarisation_of_plasmon_and_onset": "none, as they are those of the mean ε", "lowest_plasmon_eV": null, "interband_onset_eV": null, "reflectance_percent": {"450 nm": 51, "550 nm": 60, "633 nm": 65, "650 nm": 66}, "permittivity_at_633_nm": {"ε1": -9.9, "ε2": 16}, "interband_ε2": {"0.5 eV": 115, "0.75 eV": 57, "1 eV": 37, "1.25 eV": 33, "1.5 eV": 25, "2 eV": 15, "3 eV": 9.5, "5 eV": 5.6}, "plasmonic_quality_−ε1/ε2_at_633_nm": 0.63, "colour_CIELAB": {"L*": 82, "a*": 1, "b*": 8, "C*": 8}, "sunlight_absorbed_by_an_opaque_piece_percent": 33, "daylight_through_a_10_nm_film_percent": 30, "width_of_hyperbolic_range_eV": 0.0, "absorption_of_a_small_sphere_in_water_um2_per_um3": {"400 to 700 nm": 22, "700 to 1350 nm": 4.2}, "mean_interband_ε2_from_800_to_2500_nm": 47}, "ground_state": {"method": "r²SCAN", "program": "dft", "energy_above_hull_meV_per_atom": 67, "magnetic_order": "none"}, "notes_on_the_results": {"notes": ["The free electrons' plasma energy is 4.49 eV (4.7 at 16° from c, 4.4 along b and 4.4 at 20° from a). The mean ε₁ first rises through zero at 6.27 eV, but with an ε₂ of 4.5 that is too damped to count as a plasmon. With such a loss a zero counts only if its width is under a fifth of its energy, and this one's width is more than that energy. The mean ε has no plasmon up to 24 eV.", "The mean ε₂ of the transitions between bands is already over 1 at 0.3 eV, the lowest energy that is looked at, so no onset is given.", "At 633 nm, depending on the polarisation, the reflectance runs from 64 to 66%, a contrast of 2 points.", "The absorption of a small sphere of it in water has no strong, clear peak between 0.5 and 5 eV, but rises to 72 μm² per μm³ by 5 eV. The sphere's plasmon needs ε₁ near −3.5 and a small ε₂.", "From 4.91 eV to 6.85 eV, ε₁ is negative for one polarisation and positive for another, and that is the widest of several such stretches. But to count as hyperbolic it has to be larger in size than ε₂ in both, and no such range is 0.05 eV wide. Within that stretch it comes nearest at 6.44 eV, where ε is −0.28 + 4.5i at 7° from c and 0.47 + 4.4i nearly perpendicular to the bc plane."]}, "run_times": {"this_property": ["r²SCAN single point with independent-particle optics (9 atoms, 480 k-points, 240-point k-mesh for the optics, 154 bands, k·p interpolation between the k-points): 3.1 min on 4 vCPUs (AMD EPYC)."]}}